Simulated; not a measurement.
{"formula": "Li2CdNiF6", "space_group": "R3", "property": "magnetic ground state among collinear orders", "method": {"name": "r²SCAN+U (U = 2.4 eV on Ni)", "program": "dft", "known_error": "On oxides and halides with a U in our tests, it told rightly whether a magnet has a net moment or is an antiferromagnet in 158 of 184, missed measured ordered moments by 0.3 μB on average, and gave an order to 10 of 11 that really have none. Its competing phases and elements may have used any of our builds. Put on one zero, their energies agreed within 0.13 meV per atom in nine of ten, but about one magnetic run in fifty ended in another state."}, "notes": ["The moments are spins alone, and a site's is that within a sphere whose radius is about 0.4 of its atom's shortest bond.", "A label such as F2 counts that element's sites, in the structure's order.", "In our tests on five chlorides and bromides, the gap in r²SCAN with a U was up to 1.5 eV too narrow. We have tested no fluoride, whose gap may be several eV too narrow."], "caution": "Some of these results are doubtful; see the notes after them.", "values": {"magnetic_order": "ferromagnetic", "kind_of_order_is_decided_in_this_method": false, "net_moment_μB_per_formula_unit": 2.0, "magnetisation_T": 0.21, "site_moments_μB": {"Ni": 1.75, "F2": 0.03}, "list_of_orders": [{"order": "spins opposed in none of the Ni–Ni pairs at 5.19 Å and all at 5.58 Å", "energy_meV_per_magnetic_atom": -0.2}, {"order": "spins opposed in 2/3 of the Ni–Ni pairs at 5.19 Å and 2/3 at 5.58 Å", "energy_meV_per_magnetic_atom": -0.1}, {"order": "spins opposed in 2/3 of the Ni–Ni pairs at 5.19 Å and 1/3 at 5.58 Å", "energy_meV_per_magnetic_atom": -0.1}, {"order": "parallel spins", "energy_meV_per_magnetic_atom": 0}]}, "structure": {"cell": {"a": 5.194, "c": 14.133}, "sites": [["Li", "3a", 0, 0, 0], ["Li", "3a", 0, 0, 0.4888], ["Cd", "3a", 0, 0, 0.2086], ["Ni", "3a", 0, 0, 0.6974], ["F", "9b", 0.0088, 0.3447, 0.7657], ["F", "9b", 0.0194, 0.6279, 0.2721]], "relaxed_in": "r²SCAN+U (U = 2.4 eV on Ni)", "starting_structure": "a calculated one from the Alexandria database"}, "ground_state": {"method": "r²SCAN+U", "program": "dft", "energy_above_hull_meV_per_atom": 37}, "notes_on_the_results": {"notes": ["By their coarse meshes of k-points, the list's energies can be several meV off.", "The lowest orders that were compared lie within 1 meV per magnetic atom of each other, so in this method the crystal would order only below about 10 K, if at all, unless other pairs of spins couple more strongly.", "The magnetic order is undecided, since the lowest states are too close to rank with confidence. One of them has opposed spins and no net moment, and the values are for another.", "No state is clearly lower than this one, of those found from five collinear starts. The list's distances and energies, per Ni, are from rougher runs with fewer k-points, on the structure relaxed from parallel spins. With the full k-points, and relaxed only where that promised a gain, the best other state lies 0.2 meV per Ni lower. That is so slight that parallel spins are shown by convention. The gap depends on the order: in r²SCAN+U and on the same k-points, another state, with opposed spins and no net moment, has a gap that is 0.06 eV wider. The list leaves out the state without moments, which lies at +3097."]}}